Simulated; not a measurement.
{"material": "amorphous SiO₂/largely crystalline HfO₂ with an oxide layer of 75% Ca and 25% La", "family": "dipole layers between amorphous silica and largely crystalline hafnia", "design": {"dopant": "La", "codopant": "Ca", "share": 75}, "added_cations_1e14_per_cm2": {"Ca": 5.44, "La": 1.81}, "method": "Learned potentials made this structure. NEP89 quenched the two films, and PET-MAD relaxed them, and then, with every mass set to 25 u, melted the middle of the stack at 5000 K, held it at 3200 K for 4.5 ps, cooled it to 1400 K in 9 ps and then to 100 K, and relaxed it. r²SCAN at 500 eV (PAW, Γ point, dipole correction) then relaxed it for up to 12 steps, towards 0.12 eV/Å. Atoms tagged 0 stayed where the potentials put them, and those tagged 2 moved as one body. The undoped stacks' and crystalline oxides' values were calculated beforehand in the DFT code, with the same PAW files. A threshold shift is the vacuum step of a blank, which is the same stack with a layer of HfO₂, less this stack's.", "check_against_measurements": "This method missed its check: for six elements, differences between mean shifts were 0.32 V off, where 0.25 was allowed and predicting no change gives 0.44. That supports a large change's direction, and not its size. The other quantities are unchecked. No measured shift was compared for Ca.", "limits": "There is no silicon channel, gate metal or fixed charge, and the layer was put at the interface by hand. The potentials have no explicit long-range electrostatics. PET-MAD's energies favour large dipoles more than r²SCAN's do, so it probably exaggerates differences between layers. The slab's free faces can set its gap. The melt's height is fixed by an assumed volume for each oxide, which the added thickness mostly repeats.", "note": "This is one small glass. Its step scatters from glass to glass by 0.6 to 1.2 V, depending on the layer, so only the mean of many is a prediction. A state's shares are as the DFT code divides it among the atoms, and another division would give other shares.", "zero_of_the_shifts": "The blank only adds HfO₂ to HfO₂, which should shift nothing, yet its vacuum step lies 0.26 ± 0.05 V from that of the stack with no layer, for an unknown cause. So the zero of these shifts is unsure by about that much, and those from the blank were mostly more negative than the measured ones.", "threshold_shift_of_all_cells_V": {"mean": -0.811, "standard_error": 0.077, "cells": 128, "mean_from_the_stack_with_no_layer": -0.547}, "r2SCAN": {"vacuum_step_hafnia_less_silica_eV": -1.118, "slab_gap_eV": 3.995, "highest_filled_state_shares": {"Si": 0.0, "O": 0.93, "Hf": 0.03, "Ca": 0.04, "La": 0.0}, "lowest_empty_state_shares": {"Si": 0.0, "O": 0.41, "Hf": 0.59, "Ca": 0.0, "La": 0.0}, "threshold_shift_V": -0.799, "largest_force_left_eV_per_angstrom": 0.099, "dopants": {"Ca": {"effective_coordination_number": 5.12, "oxygen_bond_angstrom": 2.356, "share_of_its_oxygens_on_Si": 0.29, "share_of_its_oxygens_on_Hf": 0.79}, "La": {"effective_coordination_number": 5.45, "oxygen_bond_angstrom": 2.47, "share_of_its_oxygens_on_Si": 0.18, "share_of_its_oxygens_on_Hf": 0.91}}, "Si_O_Si_bridges": 44, "oxygens_on_one_Si": 8, "O_O_bonds": 0}, "structure_from_the_learned_potentials": {"cell_angstrom": [10.5, 10.5, 29.0], "elements": "Si Si O O Si O Si O O O O O Si O O O Si O O O O Si O O Si O O O O O Si O O O O O O Si O O Si O O O Si O O O O O O Si O Si O O O Si O Si Si O Si Si Si Si Si O Si O Si O O O O Hf O Hf O O Hf O O Hf Hf Hf O Hf Hf O Hf O O O O O O O O Hf Hf O O O Hf Hf O Hf O O O O O Hf O O Hf Hf O O O Hf O O O O O Hf O O O Hf Hf O O O O Hf Hf Hf O O O O O O O O Ca Ca O Ca O Ca La O La O O Ca Ca", "tags": "11101100101010010100111100111001100011101110011100100000011110100000011022212222111112112111122221212221221222112112221111211121112221221121212111111111111111111", "positions_angstrom": [[8.978, 8.682, 11.313], [0.742, 4.545, 11.866], [9.42, 7.582, 10.223], [8.092, 8.083, 7.945], [0.276, 2.991, 9.27], [0.942, 1.081, 12.445], [3.524, 4.917, 7.97], [3.116, 3.634, 7.026], [2.058, 9.583, 10.536], [4.098, 6.416, 5.479], [4.131, 3.146, 11.535], [0.769, 2.7, 6.05], [1.054, 10.094, 11.739], [2.774, 8.664, 6.449], [2.64, 6.227, 7.612], [7.656, 1.595, 9.901], [5.498, 5.743, 6.111], [0.711, 4.254, 10.24], [1.29, 6.825, 5.523], [4.812, 10.078, 6.043], [4.803, 8.617, 10.355], [4.363, 4.573, 10.798], [2.165, 4.418, 12.646], [3.931, 0.488, 11.11], [6.309, 0.128, 6.237], [5.06, 5.32, 7.618], [5.739, 8.466, 12.85], [4.154, 5.767, 11.896], [3.355, 4.675, 9.543], [6.863, 2.955, 7.68], [2.055, 2.389, 7.006], [5.241, 1.942, 9.562], [2.533, 6.728, 13.976], [10.346, 6.828, 7.864], [1.585, 2.335, 8.564], [8.13, 5.674, 8.958], [1.417, 9.131, 12.99], [8.544, 2.409, 10.956], [5.904, 1.533, 12.396], [6.619, 6.899, 6.055], [10.213, 1.937, 13.126], [10.026, 2.098, 10.357], [6.823, 6.696, 11.03], [3.594, 10.123, 8.478], [2.75, 7.057, 6.218], [0.226, 6.022, 12.153], [5.834, 4.586, 10.134], [7.43, 9.18, 11.069], [6.418, 1.572, 5.478], [9.166, 7.465, 5.623], [8.14, 4.018, 11.002], [3.431, 10.082, 6.872], [10.021, 4.987, 6.112], [7.791, 7.989, 6.338], [2.642, 0.963, 6.508], [6.151, 4.342, 5.504], [6.517, 0.387, 7.822], [3.275, 5.443, 13.267], [10.053, 9.878, 11.137], [3.629, 9.777, 10.079], [4.924, 1.763, 11.167], [9.66, 3.036, 8.033], [7.272, 5.272, 10.306], [9.029, 7.041, 8.784], [10.364, 6.546, 6.253], [6.956, 3.012, 6.047], [6.589, 1.735, 8.708], [8.534, 3.008, 5.651], [9.867, 3.431, 6.458], [10.354, 3.512, 12.755], [6.095, 8.168, 11.326], [7.341, 9.453, 5.784], [5.91, 7.341, 23.516], [8.302, 9.09, 21.509], [3.102, 0.34, 23.464], [5.523, 4.988, 15.922], [5.581, 2.09, 21.705], [9.719, 0.337, 21.994], [5.909, 0.341, 23.516], [3.053, 9.091, 21.507], [0.484, 7.47, 13.459], [10.019, 1.801, 14.714], [6.645, 7.298, 19.764], [1.044, 2.254, 19.443], [10.359, 5.485, 19.013], [7.054, 9.09, 23.094], [10.266, 0.39, 19.92], [8.416, 1.914, 19.158], [4.468, 7.34, 21.99], [4.131, 7.265, 19.719], [3.112, 0.053, 17.192], [1.584, 4.205, 19.39], [3.626, 8.576, 16.836], [5.581, 5.59, 21.704], [3.052, 2.091, 21.507], [0.66, 0.337, 23.52], [3.052, 5.594, 21.507], [5.255, 3.084, 16.323], [8.35, 3.841, 23.468], [6.883, 5.277, 19.571], [1.806, 5.587, 23.094], [5.91, 3.841, 23.518], [0.33, 9.089, 21.706], [1.375, 6.998, 18.952], [7.055, 5.59, 23.095], [1.805, 2.088, 23.094], [7.928, 1.639, 17.125], [7.054, 2.089, 23.095], [0.66, 3.838, 23.522], [3.101, 3.84, 23.462], [2.855, 0.745, 15.464], [10.265, 2.126, 17.93], [8.302, 2.091, 21.51], [5.034, 7.49, 17.828], [8.462, 5.543, 18.41], [3.102, 7.341, 23.466], [9.718, 7.338, 21.995], [4.469, 3.841, 21.99], [1.31, 9.674, 17.666], [9.707, 3.626, 19.927], [7.002, 3.256, 19.261], [3.114, 5.571, 19.332], [0.33, 5.588, 21.708], [5.622, 0.143, 15.026], [4.228, 4.684, 14.328], [9.589, 7.451, 19.955], [0.329, 2.088, 21.709], [6.653, 0.12, 16.682], [4.52, 4.222, 19.886], [2.633, 1.552, 18.58], [0.662, 7.338, 23.519], [1.807, 9.087, 23.093], [9.718, 3.838, 21.995], [7.399, 0.236, 19.438], [8.351, 7.34, 23.469], [8.351, 0.339, 23.467], [4.998, 0.389, 17.83], [7.844, 8.797, 19.413], [4.469, 0.342, 21.991], [0.462, 8.915, 19.242], [5.58, 9.091, 21.704], [6.704, 8.729, 17.616], [8.302, 5.592, 21.509], [7.482, 5.012, 15.468], [9.136, 8.192, 12.85], [8.127, 9.701, 15.491], [10.426, 7.462, 15.312], [5.953, 5.611, 17.867], [1.774, 6.925, 16.558], [4.412, 2.06, 14.453], [0.195, 5.168, 17.11], [10.061, 0.167, 16.371], [9.355, 8.966, 18.031], [7.14, 10.369, 13.322], [8.11, 7.443, 15.978], [5.619, 7.121, 15.771], [9.184, 3.63, 16.173], [3.566, 5.834, 17.396], [8.707, 1.647, 12.42], [4.915, 2.54, 18.457], [4.313, 8.635, 14.532]]}, "structure_after_r2SCAN": {"cell_angstrom": [10.5, 10.5, 29.0], "elements": "Si Si O O Si O Si O O O O O Si O O O Si O O O O Si O O Si O O O O O Si O O O O O O Si O O Si O O O Si O O O O O O Si O Si O O O Si O Si Si O Si Si Si Si Si O Si O Si O O O O Hf O Hf O O Hf O O Hf Hf Hf O Hf Hf O Hf O O O O O O O O Hf Hf O O O Hf Hf O Hf O O O O O Hf O O Hf Hf O O O Hf O O O O O Hf O O O Hf Hf O O O O Hf Hf Hf O O O O O O O O Ca Ca O Ca O Ca La O La O O Ca Ca", "tags": "11101100101010010100111100111001100011101110011100100000011110100000011022212222111112112111122221212221221222112112221111211121112221221121212111111111111111111", "positions_angstrom": [[8.969, 8.68, 11.269], [0.651, 4.532, 11.778], [9.451, 7.581, 10.206], [8.092, 8.083, 7.945], [0.265, 2.977, 9.244], [1.018, 1.075, 12.287], [3.524, 4.917, 7.97], [3.116, 3.634, 7.026], [2.072, 9.496, 10.502], [4.098, 6.416, 5.479], [4.098, 3.112, 11.474], [0.769, 2.7, 6.05], [1.065, 10.055, 11.674], [2.774, 8.664, 6.449], [2.64, 6.227, 7.612], [7.648, 1.579, 9.893], [5.498, 5.743, 6.111], [0.62, 4.284, 10.156], [1.29, 6.825, 5.523], [4.812, 10.078, 6.043], [4.811, 8.583, 10.388], [4.372, 4.539, 10.759], [2.122, 4.456, 12.418], [3.923, 0.45, 11.092], [6.309, 0.128, 6.237], [5.06, 5.32, 7.618], [5.892, 8.356, 12.869], [4.198, 5.75, 11.839], [3.341, 4.669, 9.531], [6.863, 2.955, 7.68], [2.055, 2.389, 7.006], [5.213, 1.92, 9.512], [2.5, 6.681, 13.824], [10.346, 6.828, 7.864], [1.585, 2.335, 8.564], [8.13, 5.674, 8.958], [1.365, 9.121, 12.953], [8.552, 2.391, 10.928], [5.912, 1.536, 12.308], [6.619, 6.899, 6.055], [10.274, 1.858, 13.02], [10.027, 2.069, 10.322], [6.851, 6.649, 11.025], [3.594, 10.123, 8.478], [2.75, 7.057, 6.218], [0.037, 5.954, 12.118], [5.848, 4.539, 10.103], [7.426, 9.159, 10.988], [6.418, 1.572, 5.478], [9.166, 7.465, 5.623], [8.149, 3.994, 10.994], [3.431, 10.082, 6.872], [10.021, 4.987, 6.112], [7.791, 7.989, 6.338], [2.642, 0.963, 6.508], [6.151, 4.342, 5.504], [6.517, 0.387, 7.822], [3.237, 5.383, 13.137], [10.046, 9.869, 11.105], [3.636, 9.732, 10.066], [4.899, 1.744, 11.109], [9.66, 3.036, 8.033], [7.28, 5.233, 10.289], [9.029, 7.041, 8.784], [10.364, 6.546, 6.253], [6.956, 3.012, 6.047], [6.589, 1.735, 8.708], [8.534, 3.008, 5.651], [9.867, 3.431, 6.458], [10.372, 3.448, 12.708], [6.133, 8.119, 11.309], [7.341, 9.453, 5.784], [5.856, 6.998, 23.19], [8.249, 8.747, 21.182], [3.049, -0.003, 23.137], [5.5, 4.732, 15.645], [5.528, 1.748, 21.378], [9.666, -0.006, 21.668], [5.856, -0.002, 23.19], [2.999, 8.748, 21.18], [0.5, 7.402, 13.359], [10.132, 1.622, 14.585], [6.625, 6.99, 19.327], [1.015, 1.926, 19.145], [10.38, 5.165, 18.724], [7.0, 8.747, 22.767], [10.304, 0.067, 19.626], [8.39, 1.678, 18.848], [4.414, 6.998, 21.663], [4.137, 6.92, 19.449], [3.156, -0.255, 16.991], [1.548, 3.886, 19.105], [3.705, 8.301, 16.67], [5.528, 5.247, 21.378], [2.998, 1.749, 21.18], [0.607, -0.006, 23.193], [2.998, 5.251, 21.181], [5.162, 2.836, 16.027], [8.297, 3.498, 23.142], [6.92, 4.941, 19.27], [1.752, 5.245, 22.768], [5.856, 3.499, 23.191], [0.277, 8.746, 21.38], [1.38, 6.681, 18.712], [7.001, 5.247, 22.768], [1.752, 1.745, 22.768], [7.769, 1.622, 16.885], [7.001, 1.746, 22.768], [0.606, 3.496, 23.196], [3.047, 3.497, 23.136], [2.901, 0.233, 15.179], [10.233, 1.798, 17.628], [8.248, 1.748, 21.183], [5.112, 7.16, 17.595], [8.49, 5.012, 18.093], [3.048, 6.998, 23.139], [9.664, 6.995, 21.668], [4.415, 3.498, 21.664], [1.393, 9.306, 17.428], [9.697, 3.278, 19.623], [6.915, 2.944, 19.144], [3.088, 5.248, 19.018], [0.276, 5.245, 21.381], [5.644, -0.02, 14.863], [4.088, 4.507, 14.162], [9.545, 7.101, 19.613], [0.276, 1.746, 21.383], [6.708, -0.068, 16.516], [4.425, 3.871, 19.587], [2.612, 1.291, 18.248], [0.608, 6.995, 23.193], [1.753, 8.744, 22.767], [9.664, 3.495, 21.669], [7.463, -0.081, 18.961], [8.298, 6.998, 23.142], [8.298, -0.004, 23.14], [5.02, 0.117, 17.64], [7.878, 8.469, 19.011], [4.416, -0.001, 21.665], [0.473, 8.603, 18.984], [5.527, 8.748, 21.377], [6.763, 8.428, 17.21], [8.248, 5.249, 21.183], [7.436, 4.82, 15.103], [9.083, 8.157, 12.797], [8.177, 9.675, 15.231], [10.356, 7.299, 15.139], [5.945, 5.232, 17.581], [1.781, 6.737, 16.374], [4.315, 1.8, 14.277], [0.292, 4.905, 16.838], [10.195, -0.157, 16.096], [9.434, 8.721, 17.747], [7.175, 10.42, 13.215], [7.84, 7.369, 15.102], [5.546, 6.844, 15.471], [9.178, 3.505, 15.922], [3.579, 5.566, 17.106], [8.735, 1.601, 12.366], [4.918, 2.289, 18.16], [4.229, 8.595, 14.399]]}, "run_times": ["melt and quench of 2 cells with the learned potential PET-MAD, 64 runs (161 atoms): 1,942 to 5,912 s each on 4 vCPUs (AMD EPYC, Intel Xeon).", "r²SCAN relaxation, 128 runs (161 atoms): 113 to 760 s each on 16 vCPUs (AMD EPYC, Intel Xeon).", "HSE06 single point, 4 runs (161 atoms): 579 to 783 s each on 16 vCPUs (AMD EPYC, Intel Xeon)."]}